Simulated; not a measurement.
{"formula": "C10H16N4O7Zn", "space_group": "P-1", "property": "refractive index and optical absorption", "method": {"name": "r²SCAN+rVV10 by independent particles, moved to HSE06's gap, without excitons, local fields, phonons or spin–orbit coupling", "program": "dft", "known_error": "In our tests on 54 crystals with direct gaps over 1.2 eV, it missed the refractive index measured below the gap by 3% on average, while Abbe numbers were about a quarter too high, and absorption near the edge was often only half the measured."}, "notes": ["Local fields would lower the index and the absorption most for light polarised perpendicular to its chains.", "The remaining notes are on the crystal's structure and ground state.", "The gap in r²SCAN+rVV10 is typically 20 to 30% too narrow, by our tests."], "structure": {"cell": {"a": 8.165, "b": 9.607, "c": 10.623, "alpha": 67.41, "beta": 68.49, "gamma": 69.69}, "sites": [["N", "2i", 0.0161, 0.3023, 0.3939], ["N", "2i", 0.2028, 0.4412, 0.9222], ["N", "2i", 0.2777, 0.917, 0.5219], ["N", "2i", 0.2964, 0.4892, 0.3979], ["H", "2i", 0.0032, 0.2734, 0.4994], ["H", "2i", 0.0172, 0.1812, 0.0661], ["H", "2i", 0.0623, 0.2024, 0.3651], ["H", "2i", 0.1093, 0.649, 0.6242], ["H", "2i", 0.0972, 0.4296, 0.9008], ["H", "2i", 0.147, 0.945, 0.5847], ["H", "2i", 0.2309, 0.3812, 1.0168], ["H", "2i", 0.2269, 0.447, 0.5005], ["H", "2i", 0.2779, 0.8659, 0.4505], ["H", "2i", 0.2843, 0.6056, 0.3738], ["H", "2i", 0.3192, 0.065, 0.6806], ["H", "2i", 0.327, 1.0149, 0.4633], ["H", "2i", 0.3606, 0.8433, 0.5851], ["H", "2i", 0.4255, 0.5228, 0.8651], ["H", "2i", 0.4307, 0.4351, 0.3879], ["H", "2i", 0.4426, 0.7677, 0.0725], ["Zn", "2i", 0.1887, 0.4401, 0.285], ["C", "2i", 0.0486, 0.2802, 0.7804], ["C", "2i", 0.1245, 0.1048, 0.0095], ["C", "2i", 0.1566, 0.138, 0.864], ["C", "2i", 0.1943, 0.9403, 0.2413], ["C", "2i", 0.2283, 0.9721, 0.0845], ["C", "2i", 0.2933, 0.0372, 0.7939], ["C", "2i", 0.3168, 0.5247, 0.826], ["C", "2i", 0.3631, 0.8707, 0.0134], ["C", "2i", 0.396, 0.9025, 0.8677], ["C", "2i", 0.4622, 0.2039, 0.2119], ["O", "2i", 0.0677, 0.6239, 0.1526], ["O", "2i", 0.0745, 0.0399, 0.2979], ["O", "2i", 0.0763, 0.3028, 0.6515], ["O", "2i", 0.2892, 0.8184, 0.3065], ["O", "2i", 0.3087, 0.5995, 0.7029], ["O", "2i", 0.3728, 0.3305, 0.143], ["O", "2i", 0.4355, 0.1689, 0.3432]], "relaxed_in": "r²SCAN+rVV10", "starting_structure": "a measured one from the Crystallography Open Database"}, "values": {"refractive_index_at_long_wavelengths": 1.67, "electronic_permittivity": 2.8, "refractive_index_at_589_nm": 1.7, "refractive_index_at_589_nm_by_polarisation": {"at 30° from a": 1.51, "at 50° from b": 1.78, "at 30° from c": 1.81}, "birefringence_at_long_wavelengths": 0.27, "birefringence_at_589_nm": 0.299, "abbe_number": 29, "onset_of_direct_absorption_at_1_per_μm_eV": 4.86, "onset_above_band_gap_eV": 0.17, "onset_of_direct_absorption_at_10_per_μm_eV": 5.1, "direct_absorption_at_589_nm_per_μm": 0, "efficiency_of_an_ideal_solar_cell_0.5_μm_thick_by_direct_absorption_percent": 0.0}, "ground_state": {"method": "r²SCAN+rVV10", "program": "dft", "energy_above_hull_meV_per_atom": 89, "magnetic_order": "none"}, "notes_on_the_results": {"notes": ["Every transition is moved up by 1.11 eV, which makes the least direct gap 4.78 eV, as in HSE06. The band gap in HSE06 is 4.69 eV, and without phonons nothing is absorbed between the two.", "The transition across r²SCAN+rVV10's least direct gap, at Γ, is forbidden or nearly so: its Kane energy 2|p|²/m is under 0.01 eV. The first transition at that point whose mean Kane energy is 1 eV or more lies 0.65 eV higher.", "Some polarisation reaches 1 per μm at 4.83 eV, and at 5.26 eV all of them do, a spread of 0.44 eV. The first polarisation lies at 17° from c and the last at 35° from b, 89° apart.", "Up to 12 eV, the mean ε₂, smoothed by 0.1 eV, has peaks of 3.7 at 5.8 eV and 1.6 at 7.1 eV.", "The onsets share the error of HSE06's gap. In our tests on crystals other than halides to which it gave 4 to 6 eV, HSE06 missed 14 measured band gaps by 0.4 eV on average, nearly always too narrow, and 28 edges of absorption by as much, either way."]}, "run_times": {"this_property": ["HSE06 single point with band energies (76 atoms, 12 k-points, bands at 6 k-points): 41 s on 32 vCPUs (AMD EPYC).", "r²SCAN+rVV10 single point with independent-particle optics (76 atoms, 24 k-points, 305 bands, k·p interpolation between the k-points): 63 s on 16 vCPUs (AMD EPYC).", "r²SCAN+rVV10 single point with independent-particle optics (76 atoms, 24 k-points, 1 k-point for the optics, 112 empty bands): 52 s on 16 vCPUs (AMD EPYC).", "Together these used 53 vCPU-minutes."]}}